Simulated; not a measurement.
{"formula": "C12H10N2O7S2Zn2", "space_group": "P-1", "property": "Bader charges", "method": {"name": "r²SCAN+rVV10, with Bader's analysis of the density", "program": "our DFT code", "known_error": "In our tests on over 100 crystals, our DFT code's and VASP's mean charges of an element differed by 0.01 e in the median, and by about 0.3 e at most, in perchlorates, where our DFT code's match a calculation with all the electrons."}, "notes": ["Sites are numbered by element in the order of the structure's list, and are given only where an element's atoms differ by 0.05 e or more.", "A Bader charge is not an oxidation state: in a salt it's usually smaller, and in an alloy it also counts how the atoms share the space.", "Our own script averages the atoms' charges, and gives any maximum of the density on a bond between two like atoms of a non-metal or metalloid to those atoms.", "The remaining notes are on the crystal's structure and ground state.", "The gap in r²SCAN+rVV10 is typically 20 to 30% too narrow, by our tests."], "structure": {"cell": {"a": 7.886, "b": 9.309, "c": 10.026, "alpha": 82.46, "beta": 82.1, "gamma": 76.29}, "sites": [["N", "2i", 0.1019, 0.0159, 0.2019], ["N", "2i", 0.3464, 0.7691, 0.1546], ["H", "2i", 0.0073, 0.348, 0.9266], ["H", "2i", 0.086, 0.8597, 0.67], ["H", "2i", 0.105, 0.2203, 0.4996], ["H", "2i", 0.157, 0.6447, 0.8389], ["H", "2i", 0.1593, 0.0465, 0.5364], ["H", "2i", 0.2397, 0.2068, 0.766], ["H", "2i", 0.3149, 0.4675, 0.995], ["H", "2i", 0.3611, 0.2695, 0.1883], ["H", "2i", 0.4731, 0.9836, 0.7251], ["H", "2i", 0.4893, 0.564, 0.2221], ["Zn", "2i", 0.1746, 0.8233, 0.3321], ["Zn", "2i", 0.2622, 0.4959, 0.5548], ["C", "2i", 0.0184, 0.8625, 0.7715], ["C", "2i", 0.0318, 0.2548, 0.0038], ["C", "2i", 0.0578, 0.7404, 0.8686], ["C", "2i", 0.1608, 0.1271, 0.9726], ["C", "2i", 0.1908, 0.0097, 0.0766], ["C", "2i", 0.2641, 0.1149, 0.8443], ["C", "2i", 0.3231, 0.8786, 0.0521], ["C", "2i", 0.3922, 0.9914, 0.8218], ["C", "2i", 0.4177, 0.368, 0.9852], ["C", "2i", 0.4247, 0.8701, 0.9248], ["C", "2i", 0.4428, 0.2589, 0.0921], ["C", "2i", 0.4733, 0.649, 0.1369], ["O", "2i", 0.0785, 0.1375, 0.5641], ["O", "2i", 0.0816, 0.4496, 0.6969], ["O", "2i", 0.165, 0.3508, 0.375], ["O", "2i", 0.1747, 0.6037, 0.3865], ["O", "2i", 0.2953, 0.8755, 0.4724], ["O", "2i", 0.3525, 0.6474, 0.6294], ["O", "2i", 0.4497, 0.3188, 0.5748], ["S", "2i", 0.1179, 0.4987, 0.2945], ["S", "2i", 0.4428, 0.763, 0.5435]], "relaxed_in": "r²SCAN+rVV10", "starting_structure": "a measured one from the Crystallography Open Database"}, "values": {"mean_charges_e": {"N": -1.35, "H": 0.22, "Zn": 1.38, "C": 0.17, "O": -1.35, "S": 2.6}, "charges_of_unlike_sites_e": {"H1": 0.1, "H2": 0.12, "H3": 0.65, "H4": 0.11, "H5": 0.64, "H6": 0.13, "H7": 0.07, "H8": 0.12, "H9": 0.09, "H10": 0.13, "C1": 0.58, "C2": -0.04, "C3": -0.01, "C4": 0.0, "C5": 0.51, "C6": -0.02, "C7": 0.52, "C8": -0.03, "C9": -0.02, "C10": 0.0, "C11": -0.03, "C12": 0.57, "O1": -1.27, "O2": -1.37, "O3": -1.4, "O4": -1.32, "O5": -1.36, "O6": -1.37, "O7": -1.36}, "mean_basin_volumes_Å3": {"N": 13.4, "H": 5.0, "Zn": 10.5, "C": 9.8, "O": 15.7, "S": 13.0}}, "ground_state": {"method": "r²SCAN+rVV10", "program": "our DFT code", "energy_above_hull_meV_per_atom": 222, "magnetic_order": "none"}, "notes_on_the_results": {"notes": ["The remaining notes are on the crystal's structure and ground state.", "Its volume ends 5% smaller than in the measured structure from which it began. The calculation leaves out thermal and zero-point expansion."]}, "run_times": {"this_property": ["Our DFT code, r²SCAN+rVV10 single point with Bader charges (70 atoms, 60 k-points): 69 s on 16 vCPUs (AMD EPYC)."]}}